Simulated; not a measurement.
{"formula": "Cs2GeO2S", "space_group": "C2/m", "property": "Bader charges", "method": {"name": "r²SCAN+rVV10, with Bader's analysis of the density", "program": "our DFT code", "known_error": "In our tests on over 100 crystals, our DFT code's and VASP's mean charges of an element differed by 0.01 e in the median, and by about 0.3 e at most, in perchlorates, where our DFT code's match a calculation with all the electrons."}, "notes": ["A Bader charge is not an oxidation state: in a salt it's usually smaller, and in an alloy it also counts how the atoms share the space.", "Our own script averages the atoms' charges, and gives any maximum of the density on a bond between two like atoms of a non-metal or metalloid to those atoms.", "The remaining notes are on the crystal's structure and ground state.", "The gap in r²SCAN+rVV10 is typically 20 to 30% too narrow, by our tests."], "values": {"mean_charges_e": {"Cs": 0.84, "Ge": 2.07, "O": -1.32, "S": -1.11}, "mean_basin_volumes_Å3": {"Cs": 37.5, "Ge": 10.0, "O": 19.1, "S": 36.7}}, "structure": {"cell": {"a": 13.242, "b": 6.828, "c": 8.967, "beta": 127.92}, "sites": [["Cs", "4i", 0.0864, 0, 0.3104], ["Cs", "4i", 0.3524, 0, 0.2481], ["Ge", "4i", 0.3887, 0, 0.8241], ["O", "4g", 0, 0.3142, 0], ["O", "4i", 0.3831, 0, 0.6281], ["S", "4i", 0.2065, 0, 0.7728]], "relaxed_in": "r²SCAN+rVV10", "starting_structure": "a calculated one from the Open Quantum Materials Database"}, "ground_state": {"method": "r²SCAN+rVV10", "program": "our DFT code", "energy_above_hull_meV_per_atom": 32, "magnetic_order": "none"}, "run_times": {"this_property": ["Our DFT code, r²SCAN+rVV10 single point with Bader charges (12 atoms, 135 k-points): 28 s on 16 vCPUs (Intel Xeon)."]}}